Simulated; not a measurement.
{"property": "migration barrier of a dopant or an impurity", "host": "ZnS", "host_structure": "zinc-blende", "guest": "W", "defect": "interstitial W", "charge": 0, "unpaired_electrons": 0, "choice_of_charge": "A rough first look in r²SCAN tried the charges +4, +3, +2, +1 and 0. This one was taken as the lowest of those over part of the gap. It needn't be the stable one at a given Fermi level.", "definition": "The highest point of the lowest path that was found on which the guest can travel without end in at least one direction, counted from the defect's lowest form (a form is a relaxed local minimum), at a fixed charge and spin. As for diffusion in equilibrium, the path needn't pass through that form, though a guest that starts there has to get out of it first. The guest may take a host atom's site while that atom stays beside it (within 3.3 Å for the lowest form, unless the path has a lower one, and about 4.7 Å on the way, or 0.3 Å more in the larger cell). It leaves out the energy to form the defect, and any trapping at others.", "method": "Plane-wave PAW DFT in our DFT code, on the host's r²SCAN lattice, with the supercell fixed and all atoms free. Forms were relaxed from many starts and joined by climbing-image elastic bands, in r²SCAN at 420 eV, in 64 sites with 2×2×2 k-points. The search then went on from its low forms and hops in 216 sites with one mean-value k-point. In all it took 269 relaxations and 177 bands in r²SCAN. r²SCAN's barrier is from single points on the deciding structures, at 520 eV with 2×2×2 k-points. HSE06's adds to each of those the change from r²SCAN to HSE06 in the 64-site cell, where both relaxed the forms and the bands. HSE06 had no search of its own. The barrier has no spin polarisation. Single points at 420 eV, with the searches' k-points, then tested the lowest form and the highest saddle against r²SCAN's triplet and, if that lay under 2.5 eV above, against a start with opposite spins. Warnings about magnetism can come from those. There is no zero-point, thermal, spin–orbit or added dispersion term.", "known_errors": "Against measured barriers of interstitials, r²SCAN missed 13 in covalent semiconductors, mostly silicon, by 0.11 eV on average (at worst 0.75 too low); 5 of H, Li and He in TiO₂, SnO₂ and In₂O₃ by 0.42 eV on average (at worst 1.15 too low); and 10 loosely measured ones, most in nitrides, by 0.43 eV on average (at worst 1.15 too low). HSE06 did about as well. None was of a halogen or in HfO₂, ZrO₂ or Al₂O₃, and a measured barrier can include trapping or be along a harder direction. The search can miss a lower form or path. A second one, with other random starts and twice the effort, moved 3 of 97 barriers by over 0.1 eV. VASP, on the same structures, came within 0.02 eV of 18 r²SCAN barriers of closed-shell defects in hosts with a gap, on average, and 0.11 at worst.", "doubts": ["Some of these results are doubtful; see the notes after them."], "migration_barrier_eV": {"r2SCAN": 1.36, "HSE06": 1.5}, "r2SCAN_barrier_is_for_travel": "in all three dimensions", "directions": {"about": "These are r²SCAN's as relaxed, and those by extent count from form A. Directions and planes are in the conventional cell, and stand for their equivalents, which together may span more dimensions than one path does. All but the lowest had a lighter search, and so are upper bounds.", "r2SCAN_barriers_by_extent_of_travel_eV": {"in all three dimensions": 1.36}}, "path": {"about": "Structures and energies here are r²SCAN's as relaxed, before the final single points, and energies count from form A. A letter stands for all of a form's copies by symmetry, and a hop may be taken either way. Up to five of the lowest forms are listed, with those on the path. Other atoms than those named may lie well off their sites.", "forms": {"A": {"r2SCAN_energy_eV": 0.0, "is": "W between the sites. Nearest to the guest are 4 Zn at 2.55 to 2.58 Å and 6 S at 2.69 to 2.70 Å."}, "B": {"r2SCAN_energy_eV": 0.37, "is": "W between the sites. Nearest to the guest are 3 S at 2.35 Å and 4 Zn at 2.62 to 2.65 Å."}, "C": {"r2SCAN_energy_eV": 0.49, "is": "W between the sites. Nearest to the guest are 1 S at 2.21 Å, 3 Zn at 2.51 to 2.52 Å and 3 S at 2.66 to 2.67 Å."}, "D": {"r2SCAN_energy_eV": 0.51, "is": "W between the sites. Nearest to the guest are 1 S at 2.22 Å, 3 Zn at 2.53 to 2.67 Å and 2 S at 2.54 Å."}, "E": {"r2SCAN_energy_eV": 0.54, "is": "W between the sites. Nearest to the guest are 3 S at 2.35 to 2.36 Å, 3 Zn at 2.50 to 2.51 Å and 1 S at 2.90 Å."}, "F": {"r2SCAN_energy_eV": 0.59, "is": "W on a site of Zn, with a displaced Zn atom 2.4 Å from it. Nearest to the guest are 4 S at 2.40 to 2.45 Å, 1 Zn at 2.44 Å and 1 Zn at 2.80 Å."}, "G": {"r2SCAN_energy_eV": 0.61, "is": "W on a site of Zn, with a displaced Zn atom 2.5 Å from it. Nearest to the guest are 4 S at 2.37 to 2.44 Å and 1 Zn at 2.47 Å."}}, "hops": [{"hop": 1, "between": ["A", "F"], "largest_moves": "Zn by 2.5 Å and W by 2.4 Å", "r2SCAN_energies_along_it_eV": [0.0, 0.55, 1.05, 1.36, 0.89, 0.8, 0.76, 0.59], "is_the_highest": true, "its_moments_or_occupations_change_on_the_way": true}, {"hop": 2, "between": ["G", "F"], "largest_moves": "Zn by 1.2 Å and Zn by 1.1 Å", "r2SCAN_energies_along_it_eV": [0.62, 0.66, 0.67, 0.64, 0.59]}], "a_sequence_of_hops_that_repeats": [1, 2, 2, 1], "at_the_highest_saddle": "Nearest to the guest are 3 S at 2.25 to 2.39 Å and 1 Zn at 2.38 Å.", "in_HSE06": "Its value is from another path than this one, which comes close in r²SCAN."}, "other_spins_with_energies_over_this_lowest_form": [{"unpaired_electrons": 4, "lowest_form_eV": {"r2SCAN": 0.2, "HSE06": 0.21}, "top_of_its_path_eV": {"r2SCAN": 0.61, "HSE06": 0.64}}, {"unpaired_electrons": 2, "lowest_form_eV": {"r2SCAN_in_the_smaller_cell": 0.36}, "top_of_its_path_eV": {"r2SCAN_in_the_smaller_cell": 0.98}}], "r2SCAN_as_relaxed_by_sites_in_the_supercell_eV": {"64": 1.39, "216": 1.36, "64, for the larger cell's form and saddle": 1.47}, "structures": {"about": "The cells are the host's r²SCAN ones. The atoms are those within 4.5 Å of the guest, in Å from it, as r²SCAN relaxed them. The saddle needn't lie beside the lowest form.", "space_group": "F-43m (216)", "conventional_cell_ang": [[5.389, 0.0, 0.0], [0.0, 5.389, 0.0], [0.0, 0.0, 5.389]], "supercell_ang": [[0.0, -16.167, 0.0], [-16.167, 0.0, 0.0], [0.0, 0.0, -16.167]], "lowest_form": ["W 0.00 0.00 0.00", "Zn 1.47 1.47 1.47", "Zn -1.48 1.47 -1.48", "Zn -1.49 -1.49 1.48", "Zn 1.47 -1.50 -1.49", "S 2.69 -0.03 -0.03", "S -0.01 2.69 -0.01", "S -0.02 -0.02 2.69", "S 0.01 -0.01 -2.69", "S -2.69 -0.01 0.01", "S 0.00 -2.70 0.00", "Zn -1.35 4.01 1.34", "Zn 1.34 4.01 -1.35", "Zn 4.02 -1.36 1.33", "Zn -1.35 1.34 4.02", "Zn 1.34 -1.36 4.02", "Zn 4.02 1.33 -1.36", "Zn -1.34 -1.36 -4.02", "Zn -4.02 -1.36 -1.35", "Zn -4.03 1.34 1.35", "Zn -1.34 -4.03 -1.35", "Zn 1.35 1.34 -4.03", "Zn 1.35 -4.03 1.34"], "highest_saddle": ["W 0.00 0.00 0.00", "S -1.31 -1.27 1.32", "S -0.84 1.77 -1.34", "Zn 1.03 0.49 2.08", "S 1.76 -0.86 -1.37", "Zn 0.52 -2.17 2.59", "Zn -2.14 0.53 2.65", "Zn -2.46 -2.47 -0.23", "Zn -2.20 0.47 -2.72", "Zn 0.48 -2.23 -2.73", "S 2.36 2.29 1.74", "Zn 3.17 -2.15 -0.03", "Zn -2.15 3.17 -0.01", "S -3.62 -0.89 -1.44", "S -0.87 -3.64 -1.43", "Zn 0.52 3.16 -2.68", "Zn 3.17 0.49 -2.67", "S -3.53 1.85 1.32", "S 1.87 -3.55 1.31", "S -0.85 -0.87 -4.08", "Zn 0.57 3.34 2.78"]}, "notes_on_the_results": {"doubts": ["The program warned of excitonic_instability at the lowest form or on the highest hop, so an electronic state may not be the lowest.", "At the highest saddle the closed shell isn't the lowest electronic state. With opposite spins free to part, and no net moment, a single point is lower in r²SCAN by 0.21 eV; in HSE06, on r²SCAN's structure in the smaller cell, by 0.22 eV; in HSE06, at its own highest saddle in the smaller cell, by 0.28 eV. In r²SCAN a state with two unpaired electrons is 0.34 eV lower than the closed shell. The barrier as calculated is the closed shell's, and so may be too high, though another hop, which wasn't tested, could limit its fall.", "If the spin changes on the way, to 4 unpaired electrons, the barrier in r²SCAN could be as low as 0.61 eV. The crossing between the spins wasn't calculated.", "If the spin changes on the way, to 4 unpaired electrons, the barrier in HSE06 could be as low as 0.64 eV. The crossing between the spins wasn't calculated.", "If the spin changes on the way, to 2 unpaired electrons, the barrier in r²SCAN in the smaller cell could be as low as 0.98 eV. The crossing between the spins wasn't calculated."]}, "warnings_in_any_run_including_those_set_aside": {"cutoff_below_recommended": "The cutoff of 420 eV is below the recommended 500 eV.", "changed_orbitals": "An atom's p, d or f electrons moved to other orbitals or atoms between two SCF runs.", "neb_electronic_states": "The barrier may be based on energies from two different electronic states.", "neb_end_point": "The last end point is at least 0.282 eV higher than another geometry on the same side of the energy maximum, so the barrier from this end point is underestimated.", "barrier_in_doubt": "The barrier may be inaccurate.", "excitonic_instability": "This calculation may have missed a lower-energy state that has a band gap or unpaired electrons.", "lost_moment": "An atom or the cell lost its initial magnetic moment."}, "run_times": ["a first look at one charge, with several r²SCAN relaxations side by side, in our DFT code (65 atoms): 1,395 s on 16 vCPUs (AMD EPYC).", "a stretch of the search, which is many r²SCAN relaxations and elastic bands, in our DFT code, 26 runs (65 to 217 atoms): 847 to 10,322 s each on 16 vCPUs (AMD EPYC).", "r²SCAN single point, in our DFT code, 12 runs (65 atoms): 25 to 377 s each on 16 vCPUs (AMD EPYC, Intel Xeon).", "r²SCAN single point, at the higher cutoff and on the finer mesh, in our DFT code, 9 runs (217 atoms): 281 to 730 s each on 16 vCPUs (AMD EPYC, Intel Xeon).", "relaxations in r²SCAN and then in HSE06, in our DFT code, 3 runs (65 atoms): 157 to 441 s each on 16 vCPUs (AMD EPYC).", "elastic bands in r²SCAN and then in HSE06, with their ends' relaxations, in our DFT code, 6 runs (65 atoms): 1,476 to 2,965 s each on 16 vCPUs (AMD EPYC).", "elastic bands in r²SCAN and then in HSE06, with their ends' relaxations, in our DFT code, 3 runs (65 atoms): 1,163 to 1,666 s each on 32 vCPUs (AMD EPYC).", "HSE06 single point, in our DFT code, 2 runs (65 atoms): 192 to 303 s each on 16 vCPUs (AMD EPYC).", "r²SCAN single points that test a closed shell against spin-polarised states, in our DFT code (217 atoms): 946 s on 16 vCPUs (AMD EPYC).", "r²SCAN and HSE06 single points that test a closed shell against spin-polarised states, in our DFT code, 2 runs (65 atoms): 935 to 1,067 s each on 16 vCPUs (AMD EPYC).", "a stretch of the search, which is many r²SCAN relaxations and elastic bands, in our DFT code, 2 runs (217 atoms): 1,014 to 7,066 s each on 32 vCPUs (AMD EPYC)."]}